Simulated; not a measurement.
{"formula": "CrNi6Rh", "space_group": "P-6m2", "property": "orbital make-up of the electronic states", "method": {"name": "r²SCAN, with Löwdin's projections of the states", "program": "our DFT code", "known_error": "In our tests on 61 crystals, our DFT code and VASP agreed within 0.05 eV on a centre and 1 point on a share nine times in ten, but another choice of orbitals often changes a share by 10 to 60% of itself, and typically moves a centre by 0.1 eV, or by 0.3 for an early metal's d and 0.7 for a metal's p."}, "notes": ["Our DFT code projects the states on free atoms' orbitals, made orthogonal by Löwdin's method, and our own script averages over energy, so counts and shares are approximate.", "A shell's centre is the mean energy of the middle 80% of its filled states, over all its element's atoms, and its marks are the means around their 10% and 90% points. Its count includes its share of the bonds, so a formally empty shell has one too.", "Energies are from the Fermi level, and states are counted down to −12 eV, or −17 for Cr 3d. A shell may have gaps between its marks, so its centre is a mean and needn't be a level. Weight in a distant band can pull a mark far out, and the centre too.", "Densities of states are of both spins, and are converged to about 5%, except beside narrow peaks and in dips. Those at the Fermi level are averaged over about 0.1 eV, so beside a steep edge they take in its tail.", "The rest of the states lies in shells that aren't named, such as most elements' outer s, or in no orbital, as between the atoms. Most metals' empty p shells aren't projected on, so their neighbours' counts and shares take in part of that weight.", "The remaining notes are on the crystal's structure and ground state.", "r²SCAN puts the magnetic metals Cr, Fe and Co too low in energy beside many of their compounds, so one that has been made can seem unstable, most of all where that element is among its competing phases.", "r²SCAN can give a metal moments that are too large, or that the real one lacks, and can choose the wrong order."], "caution": "The crystal's structure or ground state is in some doubt; see the notes after the results.", "structure": {"cell": {"a": 5.063, "c": 4.107}, "sites": [["Cr", "1a", 0, 0, 0], ["Ni", "3j", 0.502, 0.498, 0], ["Ni", "3k", 0.8278, 0.1722, 0.5], ["Rh", "1d", "1/3", "2/3", 0.5]], "relaxed_in": "r²SCAN", "starting_structure": "a calculated one from the Alexandria database"}, "values": {"filled_shells": {"Cr 3d": {"electrons_per_atom": 5.2, "centre_eV": -1.77, "lower_mark_eV": -4.4, "upper_mark_eV": -0.2}, "Ni 3d": {"electrons_per_atom": 8.8, "centre_eV": -2.31, "lower_mark_eV": -4.2, "upper_mark_eV": -0.7}, "Rh 4d": {"electrons_per_atom": 8.3, "centre_eV": -3.36, "lower_mark_eV": -5.3, "upper_mark_eV": -0.8}}, "states_at_the_fermi_level_per_eV_per_atom": 1.05, "mean_states_per_eV_per_atom_in_ranges_from_the_fermi_level": {"−1.5 to 0 eV": 1.68, "−0.3 to 0 eV": 1.19, "0 to 0.3 eV": 1.04, "0 to 1.5 eV": 0.67}, "shares_at_the_fermi_level_percent": {"Ni 3d": 66, "Cr 3d": 17, "Rh 4d": 11, "the rest": 6}, "states_at_the_fermi_level_per_eV_per_atom_of_its_element": {"Cr 3d": 1.43, "Ni 3d": 0.92, "Rh 4d": 0.94}}, "ground_state": {"method": "r²SCAN", "program": "our DFT code", "energy_above_hull_meV_per_atom": 73, "magnetic_order": "ferromagnetic"}, "notes_on_the_results": {"notes": ["Within 1.5 eV of the Fermi level the density of states, per eV and atom and averaged over about 0.1 eV, is highest (2.43) at −1.45 eV. Within 1.5 eV of the Fermi level it is lowest (0.36) at +1.25 eV.", "The remaining notes are on the crystal's structure and ground state.", "The ground state leaves out spin–orbit coupling, which is strong on Rh, and can change or remove the moments, and with them the order and any gap."]}, "run_times": {"this_property": ["Our DFT code, r²SCAN single point with density of states (8 atoms, 576 k-points, 3,600-point k-mesh for the density of states, spin-polarised): 36 s on 16 vCPUs (AMD EPYC)."]}}